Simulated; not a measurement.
{"formula": "GaAlAs2", "space_group": "R3m", "property": "vacancy", "of": {"defect": "Ga vacancy", "charge": 0}, "method": {"name": "r²SCAN supercell, relaxed in a fixed cell", "program": "dft", "known_error": "In 25 pure metals the vacancy's energy was 0.3 eV from the measured one on average and up to 1.1 eV off, and five vacancies other than O's in compounds with a gap were 0.2 to 1.1 eV too low; no alloy or metallic compound was checked, and of magnetic compounds only two oxides, whose O vacancies were 0.3 and 0.9 eV too high."}, "notes": ["It is in a supercell of 64 atoms that repeats every 11.3 Å.", "In the compound the chemical potential of Ga is at most its element's, and wherever it is lower, the vacancy costs less by as much.", "The search can miss a lower form, in which a neighbouring anion moves into the empty site. Our studies of charges, which also began from that form, put 8 of 47 such vacancies 0.3 to 1.2 eV lower when neutral.", "Only the neutral defect was calculated, though in a crystal with a gap a charged one may cost less.", "The remaining notes are on the crystal's structure and ground state.", "The gap in r²SCAN is typically 20 to 30% too narrow, by our tests."], "caution": "Some of these results are doubtful; see the notes after them.", "structure": {"cell": {"a": 4.012, "c": 19.652}, "sites": [["Ga", "3a", 0, 0, 0], ["Al", "3a", 0, 0, 0.4995], ["As", "3a", 0, 0, 0.125], ["As", "3a", 0, 0, 0.6247]], "relaxed_in": "r²SCAN", "starting_structure": "a calculated one from the Materials Project"}, "values": {"formation_energy_with_its_atom_put_in_its_element_eV": 4.09, "the_same_with_no_atom_moved_eV": 4.25, "element_as": "α-Ga (space group Cmce)", "change_of_net_moment_muB": null}, "ground_state": {"method": "r²SCAN", "program": "dft", "energy_above_hull_meV_per_atom": 3, "magnetic_order": "none"}, "notes_on_the_results": {"notes": ["The energy with no atom moved is rough, since it adds the gain by relaxing as found on the relaxation's coarser k-points.", "Relaxing moves the nearest atoms: 4 As by 0.15 Å inwards.", "It has a moment of 1.67 μB. This cell's electrons don't divide between the spins in whole numbers, as a lone defect's would, so its moment is unsure. The crystal's gap in r²SCAN is 1.34 eV, and the vacancy leaves 3.0 empty states about 0.2 eV above the valence band.", "The final run's finer k-points raised the vacancy's energy by 0.27 eV, which is included. A learned potential (PET-OMat) gave DFT its first guess, and found no other low minimum by pushing the atoms around this vacancy. Two further starting structures for DFT had a new bond between two of the vacancy's anions. Those gave no clearly lower form."]}, "run_times": {"this_property": ["The learned potential PET-OMat, relaxations of a supercell with a vacancy (63 atoms, 1 defect position): 47 s on 16 vCPUs (AMD EPYC).", "r²SCAN relaxation in a fixed cell, 7 runs (4 k-points): from 15 s (63 atoms, 4 steps) to 46 s (63 atoms, spin-polarised, 4 steps) on 16 vCPUs (AMD EPYC), summing to 3.7 min.", "r²SCAN single point, 10 runs (63 atoms, spin-polarised): from 25 s (4 k-points) to 88 s (3×3×3 k-mesh) on 16 vCPUs (AMD EPYC), summing to 6.6 min.", "r²SCAN single point, 2 runs (4 atoms): 4 s (64 k-points) and 6 s (432 k-points) on 4 vCPUs (Intel Xeon 6975P-C).", "Together these used 3.0 vCPU-hours.", "Its runs, timed or not, include those on the perfect crystal, but not any shared ones behind its element's energy."]}}